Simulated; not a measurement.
{"formula": "Li4Sc3US8", "space_group": "R-3m", "property": "plasma frequency and Fermi velocity", "method": {"name": "r²SCAN", "program": "The DFT code and BoltzTraP2 26.3.1", "known_error": "In our tests on 28 metals, its plasma frequencies missed the measured ones by 13% in the median and were mostly too high, most of all in the magnets Fe and FeSn, at 1.7 and 2.6 times the measured."}, "notes": ["BoltzTraP2 interpolated the bands from 189 irreducible k-points. The sums over the Fermi surface are at 300 K, without spin–orbit coupling. The plasma frequency is Drude's, unscreened. All electrons are taken to have one mean free path λ, which isn't calculated. Correlations that make electrons heavier are left out.", "In reality an actinide's 5f bands are much changed by spin–orbit coupling and by correlation, which are left out, so these figures are only a rough guide wherever those bands reach the Fermi level.", "These are the figures of the magnetic order that is given, and can change much with that order.", "The remaining notes are on the crystal's structure and ground state.", "A partly filled 5f shell has several states in r²SCAN, and a calculation can end in one that is up to 0.1 eV per atom above the lowest, with another gap and another ranking of the magnetic orders.", "The ground state's moments on uranium are the spins alone, without the orbital moments that spin–orbit coupling brings. The real moments on uranium, and their order, may be quite different, or they may vanish.", "r²SCAN puts the filled 5f levels of uranium too high and the empty ones too low, which can close a gap, and then makes its magnetic order unreliable.", "r²SCAN can give a metal moments that are too large, or that the real one lacks, and can choose the wrong order."], "caution": "Some of these results are doubtful; see the notes after them.", "values": {"plasma_frequency_eV": 0.85, "rms_fermi_velocity_1e5_m_per_s": 2.4, "resistivity_times_mean_free_path_1e-16_ohm_m2": 171, "lowest_plasma_frequency_eV": 0.62, "highest_plasma_frequency_eV": 0.94, "resistivity_times_mean_free_path_along_best_axis_1e-16_ohm_m2": 141, "resistivity_times_mean_free_path_along_worst_axis_1e-16_ohm_m2": 302, "spin_polarisation_of_current_percent": 93}, "structure": {"cell": {"a": 7.531, "c": 18.35}, "sites": [["Li", "3a", 0, 0, 0], ["Li", "9e", 0.5, 0, 0], ["Sc", "9d", 0.5, 0, 0.5], ["U", "3b", 0, 0, 0.5], ["S", "6c", 0, 0, 0.2459], ["S", "18h", 0.1598, 0.8402, 0.0846]], "relaxed_in": "r²SCAN", "starting_structure": "a calculated one from the Alexandria database"}, "ground_state": {"method": "r²SCAN", "program": "dft", "energy_above_hull_meV_per_atom": 31, "magnetic_order": "ferromagnetic", "kind_of_order_is_decided_in_this_method": false}, "notes_on_the_results": {"notes": ["The plasma frequency is 0.94 eV in the ab plane and 0.62 along c, with a root mean square of 0.85.", "The resistivity times λ is 141 × 10⁻¹⁶ Ω m² in the ab plane and 302 along c, with a harmonic mean of 171.", "The mean plasma frequency is 0.83 eV for the majority spin and 0.16 eV for the minority spin, which add in squares. In these sums the two spins have 0.08 and 0.01 states per eV and atom, with root-mean-square velocities of 2.46 and 1.51 × 10⁵ m/s. With one relaxation time, the current's spin polarisation is 93%, in favour of the majority spin.", "In this method it has few carriers, whose number rests on a slight overlap of the bands, so these figures are only rough.", "The remaining notes are on the crystal's structure and ground state.", "The magnetic order is undecided, since the lowest states are too close to rank with confidence."]}, "run_times": {"this_property": ["r²SCAN single point with band energies, 5 runs (16 atoms, 784 k-points, spin-polarised): from 48 s (bands at 32 k-points) to 3.0 min (bands at 189 k-points) on 16 vCPUs (Intel Xeon), summing to 7.7 min.", "BoltzTraP2, band interpolation and Boltzmann transport, 3 runs (16 atoms, 8 bands): from 3 s (32 irreducible k-points) to 3 s (189 irreducible k-points) on 4 vCPUs (Intel Xeon), summing to 9 s.", "Together these used 2.1 vCPU-hours."]}}